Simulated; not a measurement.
{"formula": "Bi2MgO6", "space_group": "P4_2/mnm", "property": "point defect", "of": {"defect": "Cr on Mg's site"}, "method": {"name": "HSE06 supercell at one k-point, with the atoms held where r²SCAN left them after a search in PBEsol, and corrected for its size", "program": "VASP 6.6.1, with our DFT code for the band gap and the permittivities, and pydefect 0.10.1 for the correction", "known_error": "Twelve levels of V to Ni in five semiconductors, none an oxide or halide, lay 0.2 eV too near the valence band on average and up to 0.75."}, "notes": ["Charges from +4 to +2 were calculated, in a supercell of 72 atoms whose images lie 9.7 Å apart. There, at one mean-value k-point, away from Γ, VASP relaxed 13 defect structures with PBEsol, and then, with r²SCAN, the best at each charge that the defect held. A relaxation stops, often at its first step in the second functional, once it is predicted to gain under 4 meV more in the first or 8 meV in the second, and that gain is counted. One that runs out of steps may have up to 50 meV left. The size correction (after Kumagai and Oba) uses a static permittivity of 12.0 to 16.0 by axis, from our DFT code's perturbation theory with r²SCAN. That functional gives this crystal a direct gap of only 0.10 eV, so the permittivity is a rough one, from a coarse k-mesh that avoids the points of high symmetry.", "Where Cr has a partly filled d or f shell, its levels are less sure, since its structures and spins are r²SCAN's, and a hybrid too can misplace such a shell.", "Only the nearest neighbours are listed, so longer bonds may be left out.", "The remaining notes are on the crystal's structure and ground state.", "The ground state's two gaps alone don't show whether spin–orbit coupling has inverted the bands."], "caution": "Some of these results are doubtful; see the notes after them.", "values": {"host_band_gap_eV": 1.04, "stable_charges": null, "transition_levels": [{"charges": "+2/+1", "above_valence_band_eV": null, "below_conduction_band_eV": null}, {"charges": "+1/0", "above_valence_band_eV": null, "below_conduction_band_eV": null}]}, "structure": {"cell": {"a": 4.843, "c": 9.762}, "sites": [["Bi", "4e", 0, 0, 0.333], ["Mg", "2a", 0, 0, 0], ["O", "4f", 0.3035, 0.3035, 0], ["O", "8j", 0.3075, 0.3075, 0.3344]], "relaxed_in": "r²SCAN", "starting_structure": "a calculated one from the Materials Project"}, "ground_state": {"method": "r²SCAN", "program": "our DFT code", "energy_above_hull_meV_per_atom": 14, "magnetic_order": "none"}, "notes_on_the_results": {"notes": ["VASP then ran HSE06 on three of the defect's structures and on the perfect cell, with the atoms held. Those are the states that were stable in r²SCAN or might become so, and the hybrid hasn't tested any other charge. The valence-band top is the perfect cell's highest level, moved by r²SCAN's step from its k-point to the true top, and the gap of 1.0 eV is HSE06's by our DFT code. These values leave out spin–orbit coupling, which widens the ground state's gap by 0.04 eV.", "As the Fermi level rises through the gap, the defect's charge seems to go from +2 to +1, then 0. (+2/+1) isn't settled: at a charge of +1, a further electron may well be held like the one before it, but this method can't show by how much. (+1/0) isn't settled: at a charge of +1, a further electron may well be held like the one before it, but this method can't show by how much. It isn't known whether the defect can turn negative.", "Counting from the valence-band top, the study from r²SCAN's energies, in the same gap, has (+3/+2) at 0.46 eV; (+2/+1) not settled; (+1/0) not settled. Not all of that study's levels are settled.", "At a charge of +2, with two unpaired electrons and 84% of the atoms' spin on one Cr, it has 6 O at 1.88 to 1.98 Å, where Mg had 6 O at 2.08 Å.", "At a charge of +3, HSE06 leaves a force of 0.8 eV/Å, net of any in the perfect cell, on an atom of a localised state that misses being stable by 0.27 eV, so that state might gain up to some tenths of an eV by relaxing.", "In r²SCAN the crystal's bands meet or nearly do, so its step to the valence-band top is rough.", "The remaining notes are on the crystal's structure and ground state.", "In r²SCAN, a gap as narrow as this crystal's is often half the real one, or less."]}, "run_times": {"this_property": ["Our DFT code, HSE06 single point (18 atoms, 64 k-points): 32 s on 16 vCPUs (AMD EPYC).", "Our DFT code, r²SCAN single point with band energies (18 atoms, 72 k-points, bands at 4 k-points): 19 s on 4 vCPUs (Intel Xeon).", "Our DFT code, r²SCAN DFPT permittivity and Born charges with their ground state (18 atoms, 75 k-points): 2.5 min on 16 vCPUs (AMD EPYC).", "Our DFT code, r²SCAN DFPT Γ-point phonons with their ground state (18 atoms, 75 k-points): 15 min on 16 vCPUs (AMD EPYC).", "pydefect, finite-size charge corrections, 20 runs: 2 to 4 s each on 4 vCPUs (AMD EPYC), summing to 52 s.", "Its runs, timed or not, include those on the perfect crystal, and the semilocal search for the defect's structures."]}}